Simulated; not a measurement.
{"formula": "CeLuCu2O2Te2", "space_group": "P4mm", "property": "electric field gradients and quadrupole couplings", "method": {"name": "r²SCAN", "program": "dft", "known_error": "In our tests on 74 crystals, none a known magnet or with a U, 83 quadrupole couplings lay typically 10% from the measured ones, but small ones can be far off, and in four salts with nearly degenerate d orbitals Fe's Mössbauer splittings were mostly 1.6 to 3 times too large."}, "notes": ["The gradients are for atoms at rest. Vzz is the tensor's principal value of largest size. A coupling is the size of eQVzz/h, for the isotope's tabulated quadrupole moment Q (Stone, IAEA, INDC(NDS)-0833, 2021). A site's number counts its element's sites in the structure's order.", "Spin–orbit coupling is left out, which can move the gradients at and beside Ce, Lu and Te. In our tests it moved some heavy elements' by next to nothing, and Bi's in Bi₂Se₃ by over half.", "The gradients are those of the magnetic state, whose order, uneven filling of the orbitals or slight distortion can give a site a gradient or an asymmetry that the structure's symmetry forbids. Where it makes a site's atoms differ, the largest is given. An NQR line leaves out the hyperfine field of that order, which would split it.", "The remaining notes are on the crystal's structure and ground state.", "r²SCAN leaves the 4f electron of trivalent Ce at the Fermi level, which can make an insulator a metal. A partly filled 4f shell has several states in r²SCAN, and a calculation can end in one that is up to 0.1 eV per atom above the lowest.", "Beside the open 4f shell of trivalent Ce, Eu or Yb, the gap in r²SCAN usually opens at the 4f levels, and was 4 to 8 times too narrow in our tests on five oxides.", "r²SCAN can choose the wrong magnetic order, or give one to a crystal that really has none."], "caution": "Some of these results are doubtful; see the notes after them.", "values": {"sites": {"Ce": {"Vzz_1e21_V_per_m2": null}, "Lu": {"Vzz_1e21_V_per_m2": 26.2, "asymmetry": 0.0, "isotope": "175Lu", "quadrupole_coupling_size_MHz": 2209, "highest_NQR_line_MHz": 473}, "Cu": {"Vzz_1e21_V_per_m2": 0.74, "asymmetry": 0.59, "Vzz_axis": "at right angles to c", "isotope": "63Cu", "quadrupole_coupling_size_MHz": 3.96, "highest_NQR_line_MHz": 2.09}, "O": {"Vzz_1e21_V_per_m2": -1.54, "asymmetry": 0.86, "isotope": "17O", "quadrupole_coupling_size_MHz": 0.952, "highest_NQR_line_MHz": 0.258}, "Te1": {"Vzz_1e21_V_per_m2": 8.45, "asymmetry": 0.0}, "Te2": {"Vzz_1e21_V_per_m2": 9.9, "asymmetry": 0.0}}}, "structure": {"cell": {"a": 4.013, "c": 9.422}, "sites": [["Ce", "1a", 0, 0, 0], ["Lu", "1b", 0.5, 0.5, 0.2359], ["Cu", "2c", 0.5, 0, 0.6201], ["O", "2c", 0.5, 0, 0.131], ["Te", "1a", 0, 0, 0.4357], ["Te", "1b", 0.5, 0.5, 0.8016]], "relaxed_in": "r²SCAN", "starting_structure": "a calculated one from the Open Quantum Materials Database"}, "ground_state": {"method": "r²SCAN", "program": "dft", "energy_above_hull_meV_per_atom": 68, "magnetic_order": "ferromagnetic", "kind_of_order_is_decided_in_this_method": false}, "notes_on_the_results": {"notes": ["In 10²¹ V/m², Vzz comes out as −8.63 (asymmetry 0.00) at Ce. That isn't given as a value, since the f shell may be partly filled, and this calculation can't be relied on for which of its orbitals are filled.", "By Löwdin's projections, Cu's d orbitals hold 9.86 electrons, and dxy + dx²−y² − (dxz + dyz)/2 − dz² is 0.00, with z along the axis of Vzz. These counts move charge from anions to cations, so they compare only between sites with like neighbours, and to about 0.03 electron. A positive imbalance makes Vzz more positive, but uneven p orbitals, which aren't counted, often outweigh it.", "Where the asymmetry is near 1, Vzz's sign and axis say little.", "The remaining notes are on the crystal's structure and ground state.", "The magnetic order is undecided, since the lowest states are too close to rank with confidence."]}, "run_times": {"this_property": ["r²SCAN single point with electric field gradients, 2 runs (8 atoms, spin-polarised): 2.1 min (1,210 k-points) and 4.0 min (2,400 k-points) on 16 vCPUs (Intel Xeon).", "r²SCAN single point (8 atoms, 576 k-points, spin-polarised): 4.2 min on 4 vCPUs (Intel Xeon).", "Together these used 1.9 vCPU-hours."]}}